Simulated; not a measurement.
{"formula": "Pd3Au3In", "space_group": "R-3m", "property": "plasma frequency and Fermi velocity", "method": {"name": "r²SCAN", "program": "The DFT code and BoltzTraP2 26.3.1", "known_error": "In our tests on 28 metals, its plasma frequencies missed the measured ones by 13% in the median and were mostly too high, most of all in the magnets Fe and FeSn, at 1.7 and 2.6 times the measured."}, "notes": ["BoltzTraP2 interpolated the bands from 489 irreducible k-points. The sums over the Fermi surface are at 300 K, without spin–orbit coupling. The plasma frequency is Drude's, unscreened. All electrons are taken to have one mean free path λ, which isn't calculated. Correlations that make electrons heavier are left out."], "values": {"plasma_frequency_eV": 4.49, "rms_fermi_velocity_1e5_m_per_s": 7.12, "resistivity_times_mean_free_path_1e-16_ohm_m2": 18.4, "lowest_plasma_frequency_eV": 3.85, "highest_plasma_frequency_eV": 4.78, "resistivity_times_mean_free_path_along_best_axis_1e-16_ohm_m2": 16.4, "resistivity_times_mean_free_path_along_worst_axis_1e-16_ohm_m2": 24.5}, "structure": {"cell": {"a": 8.956, "c": 5.497}, "sites": [["Pd", "9d", 0.5, 0, 0.5], ["Au", "9e", 0.5, 0, 0], ["In", "3a", 0, 0, 0]], "relaxed_in": "r²SCAN", "starting_structure": "a calculated one from the Alexandria database"}, "ground_state": {"method": "r²SCAN", "program": "dft", "energy_above_hull_meV_per_atom": 95, "magnetic_order": "none"}, "notes_on_the_results": {"notes": ["The plasma frequency is 4.78 eV in the ab plane and 3.85 along c, with a root mean square of 4.49. On their own k-mesh, these sums have 0.28 states per eV and atom at the Fermi level.", "The resistivity times λ is 16.4 × 10⁻¹⁶ Ω m² in the ab plane and 24.5 along c, with a harmonic mean of 18.4."]}, "run_times": {"this_property": ["r²SCAN single point with band energies, 2 runs (7 atoms, 7×7×7 k-mesh): 33 s (bands at 85 k-points) and 49 s (bands at 189 k-points) on 4 vCPUs (Intel Xeon).", "r²SCAN single point with band energies, 3 runs (7 atoms, 7×7×7 k-mesh): from 9 s (bands at 320 k-points) to 16 s (bands at 489 k-points) on 16 vCPUs, summing to 35 s.", "BoltzTraP2, band interpolation and Boltzmann transport, 3 runs (7 atoms, 6 bands): from 16 s (85 irreducible k-points) to 20 s (489 irreducible k-points) on 4 vCPUs (AMD EPYC), summing to 52 s.", "Together these used 18 vCPU-minutes."]}}